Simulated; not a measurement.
{"formula": "MnBr2", "space_group": "P-3m1", "property": "a calculation that gave no result", "of": "relaxed structure and ground state", "method": {"name": "OFR2", "program": "VASP 6.6.1", "in_general": "The crystal is relaxed with density functional theory in VASP, a plane-wave PAW code, using OFR2, a meta-GGA functional that takes the density's Laplacian in place of the orbitals' kinetic energy, with spin. DFT starts from a learned potential's guess (PET-MAD or PET-OMat) where that lies near the starting structure, and from the starting structure too where the guess goes far. A few collinear magnetic orders are tried wherever a moment survives, and the relaxation keeps the starting symmetry unless such an order lowers it. All this is at 0 K, for perfectly ordered crystals, without zero-point energy, spin–orbit coupling, a Hubbard U or long-range dispersion forces. VASP gives the energies, forces and stresses, and our own optimiser moves the atoms and the cell, with the stress corrected for the finite cutoff. In our tests 14 of 17 magnets with up to four atoms gave a result, for 4 to 38 core-hours each, and most larger ones hadn't after three hours on 16 CPUs. Its stress missed its energy's slope by enough to move the volumes of elemental H, Mn and Fe by 4 to 5%, and its forces on Zr were noisy by up to 0.08 eV/Å. Two elements that it doesn't take here converged in it to energies that seem too low by over 0.1 eV per atom, and a compound could do the same."}, "notes": ["Its times may leave out other runs that it had begun."], "structure": {"relaxed_in": null, "starting_structure": "a calculated one from the Materials Project", "before_relaxation": {"space_group": "P-3m1", "cell": {"a": 3.871, "c": 6.483}, "sites": [["Mn", "1a", 0, 0, 0], ["Br", "2d", "1/3", "2/3", 0.2321]]}}, "notes_on_the_results": {"notes": ["The electrons did not reach self-consistency."]}, "run_times": {"this_calculation": ["VASP, OFR2 single point, 2 runs (3 atoms, 75 k-points, spin-polarised, light settings): 1.7 to 13 min each on 4 vCPUs (Intel Xeon).", "The learned potential PET-OMat, finite-difference Hessian to precondition DFT's relaxation, 2 runs (3 atoms): 7 to 9 s each on 4 vCPUs (Intel Xeon).", "VASP, OFR2 relaxation, with its SCF unconverged, 2 runs (3 atoms, 75 k-points, spin-polarised): 12 to 15 min each on 16 vCPUs.", "VASP, OFR2 relaxation, with its SCF unconverged, 2 runs (3 atoms, 48 k-points, spin-polarised): 17 to 18 min each on 4 vCPUs (Intel Xeon).", "VASP, check of an input that wasn't run, unfinished: 2 s on 16 vCPUs (AMD EPYC).", "VASP, check of an input that wasn't run, unfinished: 2 s on 4 vCPUs (Intel Xeon).", "Together these used 10 vCPU-hours."]}}